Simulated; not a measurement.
{"formula": "Na9Sn4", "space_group": "P6_3/mmc", "property": "relaxed structure and formation energy", "method": {"name": "r²SCAN", "program": "dft", "known_error": "On alloys and other crystals with few anions or none in our tests, it missed measured formation enthalpies by 0.05 eV per atom and volumes by 1.5% on average. Its competing phases and elements may have used any of our builds. Put on one zero, their energies agreed within 0.13 meV per atom in nine of ten, but about one magnetic run in fifty ended in another state."}, "notes": ["A learned potential took the relaxation's first steps, and DFT finished it. No distortion of lower symmetry was looked for, except any that an order of spins or orbitals brings, so the crystal may be unstable against one.", "The values with spin–orbit coupling rest on a further run, with no atom moved. All the others leave it out.", "The hull is built from a list of measured and predicted phases of these elements, in the same method. Most of those were relaxed by a learned potential and then loosely by DFT, which in a few left the potential's cell as it was.", "The states at the Fermi level are averaged over about 0.1 eV.", "A label such as Na1 counts that element's sites, in the structure's order.", "The formation energy is relative to bcc Na and grey Sn.", "The relaxed crystal is itself among the listed phases, one from the Materials Project.", "r²SCAN puts grey tin, the reference for Sn, about 0.1 eV per atom too far below white tin, the metal (against the real difference in Mehl et al., arXiv:2010.07168). So a metal's formation energy can be about 0.1 eV too high for each Sn atom, as our fit to measured intermetallics also finds, with a wide scatter. That changes its energy above the hull only where elemental Sn is a competing phase."], "values": {"formation_energy_eV_per_atom": -0.247, "energy_above_hull_meV_per_atom": 0, "cohesive_energy_eV_per_atom": 2.0, "band_gap_eV": 0.0, "states_at_fermi_level_per_eV_per_atom": 0.3, "unenhanced_sommerfeld_coefficient_mJ_per_K2_per_mol_of_atoms": 0.7, "density_g_per_cm3": 3.12, "volume_Å3_per_atom": 27.92, "magnetic_order": "none", "formation_energy_with_spin_orbit_eV_per_atom": -0.249, "band_gap_with_spin_orbit_eV": 0.0, "states_at_fermi_level_with_spin_orbit_per_eV_per_atom": 0.3, "dimensions_of_bonding": 3, "is_polar": false, "nearest_neighbours_Å": {"Sn–Sn": 2.81, "Na–Sn": 3.13, "Na–Na": 3.19}, "neighbours": {"Na1": "8 Na (2 at 3.35 and 6 at 3.71 Å) and 6 Sn at 3.42 Å", "Na2": "4 Sn (3 at 3.17 and 1 at 3.71 Å) and 10 Na at 3.39 to 4.04 Å", "Na3": "8 Na (5 at 3.19 to 3.34 and 3 at 3.79 Å) and 6 Sn (3 at 3.26 and 3 at 3.70 Å)", "Na4": "8 Na at 3.33 to 3.39 Å and 6 Sn (3 at 3.67 and 3 at 3.92 Å)", "Na5": "4 Sn (1 at 3.13 and 3 at 3.33 Å) and 7 Na (1 at 3.19, 3 at 3.33 and 3 at 3.79 Å)", "Sn1": "1 Sn at 2.96 Å and 13 Na at 3.26 to 3.92 Å", "Sn2": "1 Sn at 2.81 Å and 10 Na at 3.13 to 3.67 Å"}, "lowest_mixture_of_other_formulas": [{"formula": "Na5Sn2", "space_group": "R-3m", "share_of_atoms": 0.673, "formation_energy_eV_per_atom": -0.241, "structure_is_from": "the Materials Project"}, {"formula": "Na11Sn6", "space_group": "Cmcm", "share_of_atoms": 0.327, "formation_energy_eV_per_atom": -0.255, "structure_is_by_analogy": true}], "energy_above_that_mixture_meV_per_atom": -1}, "measured": ["Measured on Na9Sn4 (Cmcm): volume 28.99 Å³/atom (diffraction)."], "structure": {"cell": {"a": 5.392, "c": 28.832}, "sites": [["Na", "2c", "1/3", "2/3", 0.25], ["Na", "4e", 0, 0, 0.1799], ["Na", "4f", "1/3", "2/3", 0.0179], ["Na", "4f", "1/3", "2/3", 0.1337], ["Na", "4f", "1/3", "2/3", 0.5927], ["Sn", "4e", 0, 0, 0.0513], ["Sn", "4f", "1/3", "2/3", 0.7013]], "relaxed_in": "r²SCAN", "before_relaxation": {"source": "a calculated one from the Materials Project", "space_group": "P6_3/mmc", "cell": {"a": 5.38, "c": 28.824}, "sites": [["Na", "2c", "1/3", "2/3", 0.25], ["Na", "4e", 0, 0, 0.1795], ["Na", "4f", "1/3", "2/3", 0.0176], ["Na", "4f", "1/3", "2/3", 0.1332], ["Na", "4f", "1/3", "2/3", 0.5927], ["Sn", "4e", 0, 0, 0.0513], ["Sn", "4f", "1/3", "2/3", 0.7013]]}}, "notes_on_the_results": {"notes": ["Another structure of this formula, one from the Materials Project in space group Cmcm, lies 1 meV per atom above the crystal, which counts as a tie, and has nearly the same volume.", "No moments survive from a start with parallel spins."]}, "run_times": {"relaxation_and_ground_state": ["The learned potential PET-MAD, first guess at the structure, which DFT may not use (26 atoms): 15 s on 4 vCPUs (AMD EPYC).", "r²SCAN single point (26 atoms, 25 k-points, spin-polarised): 34 s on 4 vCPUs (AMD EPYC).", "r²SCAN single point, 3 runs (26 atoms): from 8 s (98 k-points, light settings) to 15 s (98 k-points, spin-polarised, light settings) on 16 vCPUs (AMD EPYC), summing to 37 s.", "r²SCAN relaxation (26 atoms, 98 k-points, 5 steps): 23 s on 16 vCPUs (AMD EPYC).", "r²SCAN single point with band energies (26 atoms, 128 k-points, bands at 52 k-points): 23 s on 16 vCPUs (AMD EPYC).", "r²SCAN single point with density of states (26 atoms, 27 k-points, 216-point k-mesh for the density of states): 16 s on 16 vCPUs (AMD EPYC).", "r²SCAN+SOC single point with density of states (26 atoms, 27 k-points, 216-point k-mesh for the density of states): 35 s on 16 vCPUs (AMD EPYC).", "Together these used 39 vCPU-minutes."]}}